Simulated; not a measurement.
{"formula": "Y6CoBi2", "space_group": "Imm2", "property": "a calculation that gave no result", "of": {"calculation": "small strains"}, "method": {"name": "small strains, for the crystal as relaxed in r²SCAN+rVV10", "program": "The DFT code for the ground state"}, "notes": ["The remaining notes are on the crystal's structure and ground state.", "r²SCAN puts the magnetic metals Cr, Fe and Co too low in energy beside many of their compounds, so one that has been made can seem unstable, most of all where that element is among its competing phases.", "r²SCAN+rVV10 can give a metal moments that are too large, or that the real one lacks, and can choose the wrong order."], "structure": {"cell": {"a": 8.325, "b": 14.439, "c": 8.326}, "sites": [["Y", "2a", 0, 0, 0], ["Y", "2b", 0, 0.5, 0.4629], ["Y", "4c", 0.2362, 0, 0.6183], ["Y", "4d", 0, 0.2011, 0.5708], ["Y", "4d", 0, 0.2997, 0.093], ["Y", "8e", 0.2313, 0.3833, 0.7659], ["Co", "2a", 0, 0, 0.3622], ["Co", "2b", 0, 0.5, 0.9179], ["Bi", "8e", 0.2439, 0.1669, 0.8824]], "relaxed_in": "r²SCAN+rVV10", "starting_structure": "a calculated one from the Materials Project"}, "ground_state": {"method": "r²SCAN+rVV10", "program": "dft", "energy_above_hull_meV_per_atom": 13, "magnetic_order": "ferrimagnetic"}, "notes_on_the_results": {"notes": ["A strained cell's electrons did not reach self-consistency.", "The remaining notes are on the crystal's structure and ground state.", "The crystal's relaxation began in space group P-62m with 9 atoms in the primitive cell, and didn't keep that symmetry.", "Against the structure on which the magnetic orders were first compared, the lowest one's relaxation shifts atoms by up to 0.29 Å."]}, "run_times": {"this_calculation": ["r²SCAN+rVV10 relaxation in a fixed cell for the elastic constants (18 atoms, 7×7×7 k-mesh, spin-polarised, 6 steps): 24 min on 16 vCPUs (AMD EPYC).", "r²SCAN+rVV10 relaxation in a fixed cell for the elastic constants, with its SCF unconverged, 4 runs (18 atoms, 7×7×7 k-mesh, spin-polarised): 10 to 34 min each on 16 vCPUs (AMD EPYC), summing to 85 min.", "Together these used 29 vCPU-hours."]}}